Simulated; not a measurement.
{"formula": "Zr(SeO3)2", "space_group": "P-3m1", "property": "electronic permittivity and Born charges", "method": {"name": "HSE06 perturbation theory, with the ions held, on the structure from r²SCAN+rVV10", "program": "dft", "known_error": "In our tests of HSE06 on 19 crystals without moments, the electronic permittivity was typically 2% from the measured one, and at worst 35% too low."}, "notes": ["The indices and the reflectance, at normal incidence, hold well below the gap and above the vibrations, and the polarisability is by Clausius and Mossotti's relation. A single permittivity is a mean over directions, and the single index and the reflectance follow from the mean electronic permittivity. The principal indices are listed lowest first, and the birefringence is their spread.", "Tensors have x along a and y in the plane of a and b, and a Born tensor is that of the atom at its site's listed position, with a row for each direction of the field.", "The remaining notes are on the crystal's structure and ground state.", "The gap in r²SCAN+rVV10 is typically 20 to 30% too narrow, by our tests."], "caution": "Some of these results are doubtful; see the notes after them.", "values": {"electronic_permittivity": 3.45, "refractive_index": 1.86, "principal_refractive_indices": [1.688, 1.938, 1.938], "birefringence": 0.25, "reflectance_below_the_gap": 0.09, "electronic_polarisability_Å3_per_formula_unit": 15.0, "electronic_permittivity_tensor": [[3.76, 0, 0], [0, 3.76, 0], [0, 0, 2.85]], "born_charges_e": [{"site": "Zr", "mean": 6.51, "tensor": [[7.16, 0, 0], [0, 7.16, 0], [0, 0, 5.22]]}, {"site": "Se", "mean": 3.35, "tensor": [[3.97, 0, 0], [0, 3.97, 0], [0, 0, 2.12]]}, {"site": "O", "mean": -2.2, "tensor": [[-3.25, 1.28, -1.74], [1.28, -1.78, 1.01], [-0.77, 0.44, -1.57]]}]}, "structure": {"cell": {"a": 5.553, "c": 5.243}, "sites": [["Zr", "1a", 0, 0, 0], ["Se", "2d", "1/3", "2/3", 0.3681], ["O", "6i", 0.176, 0.824, 0.2264]], "relaxed_in": "r²SCAN+rVV10", "starting_structure": "a calculated one from the Alexandria database"}, "ground_state": {"method": "r²SCAN+rVV10", "program": "dft", "energy_above_hull_meV_per_atom": 42, "magnetic_order": "none"}, "notes_on_the_results": {"notes": ["The structure's stability wasn't tested in HSE06. In r²SCAN+rVV10 a vibration at Γ is imaginary, at 85i cm⁻¹.", "The remaining notes are on the crystal's structure and ground state.", "The crystal lies 42 meV per atom above another structure of this formula, one built by analogy with a form of TiSe₂O₆, in space group P2_1/c."]}, "run_times": {"this_property": ["HSE06 single point (9 atoms, 18 k-points): 6 s on 16 vCPUs (Intel Xeon).", "HSE06 DFPT permittivity and Born charges with their ground state (9 atoms, 18 k-points, further k-points of its own for the field's response): 24 s on 16 vCPUs (Intel Xeon).", "Together these used 8.0 vCPU-minutes."]}}